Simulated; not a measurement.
{"material": "amorphous SiO₂/largely crystalline HfO₂ with an oxide layer of 50% In and 50% Zr", "family": "dipole layers between amorphous silica and largely crystalline hafnia", "design": {"dopant": "Zr", "codopant": "In", "share": 50}, "added_cations_1e14_per_cm2": {"In": 3.63, "Zr": 3.63}, "method": "Learned potentials made this structure. NEP89 quenched the two films, and PET-MAD relaxed them, and then, with every mass set to 25 u, melted the middle of the stack at 5000 K, held it at 3200 K for 4.5 ps, cooled it to 1400 K in 9 ps and then to 100 K, and relaxed it. r²SCAN at 500 eV (PAW, Γ point, dipole correction) then relaxed it for up to 12 steps, towards 0.12 eV/Å. Atoms tagged 0 stayed where the potentials put them, and those tagged 2 moved as one body. The undoped stacks' and crystalline oxides' values were calculated beforehand in the DFT code, with the same PAW files. A threshold shift is the vacuum step of a blank, which is the same stack with a layer of HfO₂, less this stack's.", "check_against_measurements": "This method missed its check: for six elements, differences between mean shifts were 0.32 V off, where 0.25 was allowed and predicting no change gives 0.44. That supports a large change's direction, and not its size. The other quantities are unchecked. No measured shift was compared for In. No measured shift was compared for Zr.", "limits": "There is no silicon channel, gate metal or fixed charge, and the layer was put at the interface by hand. The potentials have no explicit long-range electrostatics. PET-MAD's energies favour large dipoles more than r²SCAN's do, so it probably exaggerates differences between layers. The slab's free faces can set its gap. The melt's height is fixed by an assumed volume for each oxide, which the added thickness mostly repeats.", "note": "This is one small glass. Its step scatters from glass to glass by 0.6 to 1.2 V, depending on the layer, so only the mean of many is a prediction. A state's shares are as the DFT code divides it among the atoms, and another division would give other shares.", "zero_of_the_shifts": "The blank only adds HfO₂ to HfO₂, which should shift nothing, yet its vacuum step lies 0.26 ± 0.05 V from that of the stack with no layer, for an unknown cause. So the zero of these shifts is unsure by about that much, and those from the blank were mostly more negative than the measured ones. This layer's mean shift is negative from the blank and positive from the stack with no layer, so the calculation doesn't show which way it moves a threshold.", "threshold_shift_of_all_cells_V": {"mean": -0.121, "standard_error": 0.066, "cells": 128, "mean_from_the_stack_with_no_layer": 0.144}, "r2SCAN": {"vacuum_step_hafnia_less_silica_eV": -0.718, "slab_gap_eV": 3.018, "highest_filled_state_shares": {"O": 0.94, "Si": 0.0, "Hf": 0.06, "Zr": 0.0, "In": 0.0}, "lowest_empty_state_shares": {"O": 0.53, "Si": 0.04, "Hf": 0.03, "Zr": 0.02, "In": 0.38}, "threshold_shift_V": -0.957, "largest_force_left_eV_per_angstrom": 0.099, "dopants": {"In": {"effective_coordination_number": 4.69, "oxygen_bond_angstrom": 2.104, "share_of_its_oxygens_on_Si": 0.47, "share_of_its_oxygens_on_Hf": 0.53}, "Zr": {"effective_coordination_number": 5.15, "oxygen_bond_angstrom": 2.074, "share_of_its_oxygens_on_Si": 0.29, "share_of_its_oxygens_on_Hf": 0.95}}, "Si_O_Si_bridges": 40, "oxygens_on_one_Si": 16, "O_O_bonds": 0}, "structure_from_the_learned_potentials": {"cell_angstrom": [10.5, 10.5, 29.0], "elements": "O O O Si O O O Si Si Si O O O O Si O O O O O O O O O O Si Si O O O Si Si O Si O O Si O O O Si Si Si O Si O O Si O O O O O O O O Si O Si O O Si Si O Si O Si Si O Si O O O Hf O O Hf O O Hf O O O Hf O O Hf Hf Hf O O Hf Hf O O O Hf Hf O O O O O O O Hf O Hf Hf Hf O O O O O O O Hf O O Hf O O Hf O Hf O O O Hf Hf O Hf O O O O O O O O Hf Hf O Zr Zr O O In Zr O O O O O In O O O O In O In O Zr O", "tags": "1001110110101101100000101001101011100010000010100111001000101100001101112212211111121222211122112122221221111212122211112211211111112121122221211111111111111111111111", "positions_angstrom": [[0.092, 1.435, 16.959], [8.244, 7.063, 5.055], [1.873, 1.411, 6.874], [6.998, 2.533, 10.65], [7.035, 3.983, 11.415], [2.544, 6.204, 9.975], [1.326, 9.439, 7.143], [7.622, 7.858, 12.853], [9.832, 2.73, 9.516], [7.905, 9.722, 8.35], [10.327, 2.837, 14.833], [9.821, 8.393, 6.333], [9.195, 8.096, 12.806], [9.615, 10.422, 19.512], [4.308, 3.884, 6.263], [2.048, 8.81, 11.904], [5.98, 2.862, 9.453], [9.495, 9.501, 8.68], [7.973, 9.884, 5.139], [5.726, 4.216, 5.54], [7.394, 2.097, 5.407], [3.8, 10.243, 7.368], [2.588, 0.878, 11.599], [7.485, 3.846, 7.456], [7.396, 5.747, 9.362], [7.238, 3.66, 5.844], [0.405, 1.994, 6.623], [0.525, 2.678, 10.566], [6.398, 3.409, 16.498], [1.698, 5.361, 7.61], [6.766, 5.526, 10.853], [2.68, 9.256, 7.991], [3.702, 3.902, 10.474], [2.86, 9.88, 11.031], [6.856, 9.175, 12.184], [7.784, 0.582, 7.469], [1.443, 4.853, 6.079], [3.001, 4.612, 5.569], [8.45, 2.042, 10.134], [8.394, 4.509, 5.065], [8.338, 4.94, 8.314], [3.43, 1.327, 7.264], [1.965, 6.646, 8.549], [0.536, 7.417, 8.606], [6.206, 10.102, 11.062], [4.382, 4.26, 7.867], [9.451, 4.279, 9.269], [0.031, 8.687, 7.736], [7.431, 8.528, 7.312], [2.448, 9.713, 9.507], [3.248, 5.897, 12.384], [4.55, 9.885, 11.254], [0.649, 3.451, 5.986], [0.347, 5.81, 5.276], [6.888, 9.804, 9.624], [4.195, 2.248, 6.176], [9.213, 5.822, 5.591], [9.158, 5.789, 7.218], [0.223, 8.375, 16.004], [9.852, 1.128, 5.743], [7.327, 6.535, 11.956], [3.667, 5.865, 13.938], [8.248, 0.815, 5.916], [3.086, 7.684, 7.93], [8.273, 8.459, 5.896], [10.147, 2.132, 8.019], [3.671, 5.496, 10.879], [4.456, 3.284, 9.162], [3.798, 1.894, 8.736], [0.33, 2.975, 16.389], [2.686, 2.442, 13.682], [5.204, 5.939, 10.643], [9.259, 1.043, 21.669], [5.336, 9.879, 22.37], [2.412, 1.556, 19.102], [4.062, 2.737, 23.568], [5.535, 6.2, 22.058], [2.679, 10.138, 17.33], [9.669, 7.966, 21.111], [2.63, 3.462, 19.947], [2.533, 4.799, 18.676], [7.949, 5.212, 15.452], [9.904, 3.936, 17.35], [2.955, 7.762, 23.314], [0.266, 9.007, 17.504], [1.167, 4.413, 21.875], [5.429, 2.667, 22.027], [7.889, 1.0, 23.206], [0.498, 6.409, 21.857], [3.364, 10.078, 14.277], [10.166, 5.673, 20.016], [3.669, 3.308, 15.363], [2.715, 4.416, 23.177], [3.516, 9.717, 23.763], [9.032, 3.796, 21.447], [7.378, 6.764, 21.075], [0.097, 2.611, 22.134], [4.102, 0.764, 18.423], [6.135, 8.148, 22.859], [6.984, 5.987, 23.555], [3.922, 4.32, 21.532], [6.45, 4.385, 21.65], [4.664, 2.749, 19.612], [8.849, 9.521, 23.168], [1.261, 8.357, 22.405], [3.463, 8.851, 15.889], [0.242, 9.622, 14.941], [7.641, 0.304, 19.498], [6.041, 5.519, 15.676], [8.11, 7.621, 22.729], [1.8, 6.88, 20.218], [9.258, 2.67, 23.687], [1.297, 9.328, 19.88], [1.584, 2.746, 23.74], [1.686, 6.171, 23.618], [1.239, 0.754, 22.199], [7.926, 2.42, 19.38], [6.92, 7.652, 19.302], [6.606, 6.982, 17.036], [5.165, 6.666, 19.758], [10.347, 9.85, 21.606], [3.989, 7.79, 21.656], [8.741, 7.27, 18.572], [7.221, 8.736, 16.101], [6.273, 0.057, 23.945], [9.418, 3.922, 19.476], [4.41, 9.573, 19.446], [6.894, 9.276, 20.59], [0.542, 2.794, 20.036], [3.505, 7.812, 19.599], [0.937, 0.231, 18.45], [5.351, 9.575, 16.154], [8.021, 4.313, 23.053], [6.181, 1.17, 18.178], [6.552, 0.938, 21.641], [3.333, 7.438, 17.588], [5.19, 2.045, 14.28], [6.783, 2.752, 23.536], [9.414, 6.046, 23.065], [3.939, 0.94, 21.692], [4.14, 6.028, 23.576], [0.137, 7.605, 19.153], [2.815, 1.136, 23.338], [4.312, 4.852, 16.667], [4.029, 0.955, 13.151], [8.9, 5.866, 17.023], [7.796, 0.17, 15.454], [10.159, 0.726, 12.88], [6.114, 1.287, 15.988], [2.362, 5.775, 16.855], [4.898, 4.766, 14.101], [7.389, 9.374, 18.068], [7.711, 4.874, 18.542], [1.642, 7.674, 15.594], [2.476, 5.158, 14.786], [1.024, 2.182, 12.441], [0.448, 6.366, 17.462], [6.957, 7.688, 14.331], [4.21, 7.136, 14.795], [4.117, 1.845, 16.668], [0.316, 9.242, 12.841], [6.334, 1.218, 11.464], [9.628, 0.894, 14.927], [1.864, 3.474, 16.463], [6.343, 3.343, 18.483], [9.217, 7.736, 15.899]]}, "structure_after_r2SCAN": {"cell_angstrom": [10.5, 10.5, 29.0], "elements": "O O O Si O O O Si Si Si O O O O Si O O O O O O O O O O Si Si O O O Si Si O Si O O Si O O O Si Si Si O Si O O Si O O O O O O O O Si O Si O O Si Si O Si O Si Si O Si O O O Hf O O Hf O O Hf O O O Hf O O Hf Hf Hf O O Hf Hf O O O Hf Hf O O O O O O O Hf O Hf Hf Hf O O O O O O O Hf O O Hf O O Hf O Hf O O O Hf Hf O Hf O O O O O O O O Hf Hf O Zr Zr O O In Zr O O O O O In O O O O In O In O Zr O", "tags": "1001110110101101100000101001101011100010000010100111001000101100001101112212211111121222211122112122221221111212122211112211211111112121122221211111111111111111111111", "positions_angstrom": [[0.579, 1.399, 16.794], [8.244, 7.063, 5.055], [1.873, 1.411, 6.874], [7.032, 2.549, 10.627], [7.062, 4.016, 11.353], [2.543, 6.184, 9.972], [1.326, 9.439, 7.143], [7.79, 7.873, 12.74], [9.87, 2.729, 9.532], [7.905, 9.722, 8.35], [10.867, 2.804, 14.663], [9.821, 8.393, 6.333], [9.338, 8.11, 12.478], [10.152, 10.378, 19.36], [4.308, 3.884, 6.263], [2.236, 8.764, 11.885], [5.991, 2.837, 9.439], [9.495, 9.501, 8.68], [7.973, 9.884, 5.139], [5.726, 4.216, 5.54], [7.394, 2.097, 5.407], [3.8, 10.243, 7.368], [2.745, 0.875, 11.58], [7.485, 3.846, 7.456], [7.429, 5.802, 9.318], [7.238, 3.66, 5.844], [0.405, 1.994, 6.623], [0.571, 2.675, 10.57], [6.94, 3.368, 16.305], [1.698, 5.361, 7.61], [6.784, 5.556, 10.788], [2.68, 9.256, 7.991], [3.731, 3.898, 10.469], [2.979, 9.873, 11.016], [6.955, 9.222, 12.218], [7.784, 0.582, 7.469], [1.443, 4.853, 6.079], [3.001, 4.612, 5.569], [8.476, 2.033, 10.136], [8.394, 4.509, 5.065], [8.338, 4.94, 8.314], [3.43, 1.327, 7.264], [1.965, 6.646, 8.549], [0.536, 7.417, 8.606], [6.286, 10.084, 11.058], [4.382, 4.26, 7.867], [9.44, 4.268, 9.274], [0.031, 8.687, 7.736], [7.431, 8.528, 7.312], [2.471, 9.73, 9.506], [3.439, 5.91, 12.355], [4.661, 9.841, 11.165], [0.649, 3.451, 5.986], [0.347, 5.81, 5.276], [6.936, 9.789, 9.627], [4.195, 2.248, 6.176], [9.213, 5.822, 5.591], [9.158, 5.789, 7.218], [0.699, 8.376, 15.866], [9.852, 1.128, 5.743], [7.325, 6.588, 11.871], [4.062, 5.892, 13.848], [8.248, 0.815, 5.916], [3.086, 7.684, 7.93], [8.273, 8.459, 5.896], [10.147, 2.132, 8.019], [3.722, 5.503, 10.833], [4.47, 3.277, 9.155], [3.798, 1.894, 8.736], [0.857, 2.94, 16.237], [3.07, 2.52, 13.559], [5.233, 5.937, 10.493], [9.848, 0.99, 21.522], [5.924, 9.827, 22.223], [2.985, 1.502, 18.99], [4.65, 2.684, 23.421], [6.123, 6.147, 21.91], [3.19, 10.132, 17.193], [10.248, 7.916, 20.97], [3.211, 3.406, 19.817], [3.109, 4.746, 18.552], [8.492, 5.177, 15.27], [10.426, 3.903, 17.174], [3.544, 7.71, 23.167], [0.769, 8.997, 17.366], [1.756, 4.36, 21.728], [6.017, 2.614, 21.88], [8.478, 0.947, 23.059], [1.086, 6.356, 21.71], [3.844, 10.126, 14.153], [10.735, 5.623, 19.874], [4.15, 3.306, 15.248], [3.304, 4.363, 23.03], [4.105, 9.665, 23.616], [9.613, 3.739, 21.298], [7.955, 6.705, 20.924], [0.685, 2.558, 21.987], [4.655, 0.716, 18.267], [6.723, 8.095, 22.712], [7.572, 5.935, 23.408], [4.51, 4.267, 21.385], [7.038, 4.333, 21.504], [5.247, 2.703, 19.467], [9.438, 9.468, 23.021], [1.849, 8.305, 22.258], [3.929, 8.862, 15.721], [0.634, 9.598, 14.777], [8.188, 0.268, 19.367], [6.58, 5.492, 15.476], [8.699, 7.569, 22.582], [2.354, 6.862, 20.056], [9.846, 2.617, 23.54], [1.843, 9.307, 19.729], [2.173, 2.693, 23.593], [2.274, 6.118, 23.472], [1.828, 0.701, 22.052], [8.486, 2.375, 19.228], [7.474, 7.598, 19.181], [7.143, 6.903, 16.89], [5.723, 6.62, 19.603], [10.935, 9.797, 21.459], [4.577, 7.737, 21.509], [9.285, 7.216, 18.432], [7.684, 8.706, 16.02], [6.861, 0.004, 23.798], [9.976, 3.884, 19.332], [4.993, 9.522, 19.284], [7.472, 9.222, 20.467], [1.098, 2.746, 19.872], [4.07, 7.78, 19.466], [1.48, 0.215, 18.319], [5.825, 9.566, 16.07], [8.61, 4.261, 22.906], [6.74, 1.127, 18.009], [7.141, 0.886, 21.494], [3.852, 7.438, 17.456], [5.577, 2.07, 14.132], [7.371, 2.7, 23.389], [10.002, 5.993, 22.918], [4.527, 0.888, 21.545], [4.729, 5.975, 23.43], [0.672, 7.564, 19.006], [3.403, 1.083, 23.191], [4.869, 4.839, 16.504], [4.355, 1.042, 12.991], [9.42, 5.829, 16.859], [8.231, 0.115, 15.299], [10.418, 0.73, 12.78], [6.567, 1.262, 15.796], [2.902, 5.776, 16.784], [5.326, 4.826, 13.916], [7.921, 9.319, 17.942], [8.264, 4.816, 18.373], [2.124, 7.708, 15.464], [2.939, 5.158, 14.762], [1.272, 2.252, 12.444], [0.975, 6.324, 17.318], [7.33, 7.612, 14.271], [4.622, 7.188, 14.631], [4.632, 1.844, 16.554], [0.463, 9.227, 12.702], [6.354, 1.222, 11.448], [10.051, 0.882, 14.849], [2.388, 3.398, 16.363], [6.902, 3.281, 18.303], [9.708, 7.703, 15.764]]}, "run_times": ["melt and quench of 2 cells with the learned potential PET-MAD, 64 runs (166 atoms): 2,356 to 4,833 s each on 4 vCPUs (AMD EPYC, Intel Xeon).", "r²SCAN relaxation, 128 runs (166 atoms): 92 to 1,070 s each on 16 vCPUs (AMD EPYC, Intel Xeon).", "HSE06 single point, 4 runs (166 atoms): 469 to 972 s each on 16 vCPUs (AMD EPYC, Intel Xeon)."]}